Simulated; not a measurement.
{"material": "amorphous Zr₀.₆Ta₀.₄O₂.₂ on GaAs", "family": "amorphous insulators on silicon, germanium and other cubic channels", "design": {"channel": "GaAs", "host": "Zr", "guest": "Ta", "share": 0.4, "nitrogen": 0}, "what": "one cell of amorphous Zr₀.₆Ta₀.₄O₂.₂", "formula": "Ta12Zr18O66", "method": "Quenched from the melt with the learned potential PET-MAD, which also gave the vibrations, and relaxed with its cell in r²SCAN (our DFT code). The gap with vibrations is from one snapshot, so its difference from the gap at rest is noisy. A gap is at Γ. It passes over one filled level for every 20 anions, and up to as many empty ones that are spread over fewer than ten atoms. The optical permittivity is from r²SCAN in VASP.", "check_against_measurements": {"summary": "This method failed its check, against internal photoemission from one group on 12 channels and photoemission from seven groups on silicon. Between channels, a change in the insulator's conduction edge over the channel's valence edge was 0.68 eV off (root mean square), where 0.5 was allowed and predicting no change gives 0.70. A change of insulator was 0.69 eV off for electrons, against 0.64, and 0.87 for holes, against 0.92. Without silica, both were about twice as far off as predicting no change. Against internal photoemission, the conduction edges of insulators other than silica lay 0.5 eV too low on silicon, on average, and 0.5 eV too high on germanium. Barriers for holes were 0.7 eV too high on average, and Al₂O₃'s and HfO₂'s on silicon 0.9 to 2.3 eV too high. Nine of the alloy channels weren't compared, SiGe among them. The channel's gap, which the barrier for electrons subtracts, is unchecked, as are the density, the permittivity and the bonds.", "properties": {}}, "caveats": ["By our own rule, a cell is partly crystallised if its cations' strongest Bragg peak is over half a perfect crystal's. Glassy ones have 0.15 to 0.4 of it, and some lie between.", "The hybrid's gaps of these glasses can miss those of real films by about 2 eV either way. Silica's is 9.9 eV against a measured 8.9 (Afanas'ev and Stesmans, 2000)."], "quench_ps": 14.1, "partly_crystallised": false, "density_g_cm3": 6.335, "optical_permittivity_zz": 4.527, "gap_ev": {"r2scan": 4.238, "hse06": 5.242, "dielectric_dependent_pbe0": 5.736, "dielectric_dependent_pbe0_with_vibrations": 5.431}, "cations": {"Ta": {"anions_around": 6.333, "median_bond_angstrom": 2.004}, "Zr": {"anions_around": 6.333, "median_bond_angstrom": 2.125}}, "largest_force_left_ev_angstrom": 0.052, "structure_from_learned_potential": {"lattice_angstrom": [[10.825, 0.0, 0.0], [0.0, 10.825, 0.0], [0.0, 0.0, 10.825]], "sites_fractional": [["Ta", 0.9536, 0.4118, 0.8178], ["O", 0.5859, 0.5664, 0.3141], ["O", 0.4037, 0.0196, 0.639], ["O", 0.9812, 0.3773, 0.9812], ["Ta", 0.7008, 0.3673, 0.6707], ["Zr", 0.962, 0.5299, 0.0853], ["Zr", 0.4122, 0.3595, 0.4235], ["Zr", 0.4893, 0.5939, 0.6855], ["O", 0.4537, 0.5959, 0.9062], ["O", 0.3554, 0.6682, 0.1259], ["O", 0.8265, 0.1366, 0.0404], ["Zr", 0.5343, 0.894, 0.6231], ["O", 0.8036, 0.4863, 0.3648], ["O", 0.7323, 0.2497, 0.5359], ["O", 0.8528, 0.0812, 0.4114], ["Zr", 0.6348, 0.1399, 0.3905], ["Zr", 0.6892, 0.4159, 0.2411], ["O", 0.6126, 0.9474, 0.7917], ["Ta", 0.8352, 0.6823, 0.7451], ["O", 0.9072, 0.9264, 0.1765], ["O", 0.6503, 0.696, 0.0259], ["O", 0.2295, 0.6686, 0.8391], ["O", 0.9202, 0.9585, 0.6179], ["O", 0.5475, 0.4206, 0.7652], ["O", 0.3199, 0.6075, 0.6216], ["Ta", 0.1675, 0.8156, 0.4059], ["O", 0.5013, 0.2168, 0.5209], ["O", 0.0063, 0.7579, 0.7272], ["Zr", 0.4433, 0.2223, 0.6956], ["Ta", 0.1663, 0.6673, 0.6758], ["Ta", 0.1607, 0.3273, 0.6349], ["O", 0.7621, 0.3997, 0.8495], ["O", 0.1231, 0.9905, 0.7718], ["O", 0.4638, 0.7764, 0.7572], ["Ta", 0.9687, 0.9274, 0.8045], ["Ta", 0.4178, 0.2768, 0.0379], ["O", 0.6583, 0.9816, 0.5135], ["Zr", 0.1437, 0.5205, 0.3584], ["O", 0.4387, 0.881, 0.9976], ["O", 0.8663, 0.0759, 0.8032], ["Zr", 0.8337, 0.8924, 0.4565], ["O", 0.2746, 0.2596, 0.3602], ["O", 0.0944, 0.3046, 0.7946], ["O", 0.4783, 0.0631, 0.312], ["O", 0.3445, 0.7942, 0.3891], ["O", 0.0365, 0.1508, 0.2245], ["Zr", 0.5145, 0.9991, 0.1465], ["O", 0.5606, 0.1532, 0.0327], ["O", 0.7713, 0.4886, 0.0889], ["O", 0.0014, 0.8672, 0.396], ["O", 0.101, 0.4002, 0.4885], ["O", 0.7647, 0.2412, 0.2637], ["Zr", 0.7013, 0.0917, 0.9014], ["O", 0.1174, 0.6478, 0.0448], ["Zr", 0.4428, 0.6835, 0.2866], ["Ta", 0.5618, 0.8092, 0.9086], ["O", 0.1127, 0.6548, 0.4923], ["O", 0.6676, 0.9317, 0.0163], ["O", 0.3378, 0.3736, 0.61], ["O", 0.8139, 0.8255, 0.8401], ["O", 0.5505, 0.8213, 0.2163], ["O", 0.393, 0.2443, 0.8795], ["O", 0.2969, 0.4218, 0.0295], ["O", 0.3324, 0.52, 0.35], ["O", 0.9141, 0.5827, 0.8734], ["Zr", 0.6391, 0.513, 0.9464], ["O", 0.5541, 0.7135, 0.5445], ["Ta", 0.2914, 0.5911, 0.9896], ["Ta", 0.8675, 0.1068, 0.2023], ["Zr", 0.7401, 0.8131, 0.1643], ["O", 0.801, 0.7457, 0.5802], ["Zr", 0.89, 0.1426, 0.5922], ["O", 0.8821, 0.3045, 0.6913], ["O", 0.082, 0.5061, 0.703], ["O", 0.1295, 0.7003, 0.2701], ["Zr", 0.7122, 0.6063, 0.4663], ["O", 0.0438, 0.4544, 0.2238], ["O", 0.66, 0.649, 0.7943], ["Zr", 0.2121, 0.0248, 0.6143], ["O", 0.5903, 0.4701, 0.5499], ["O", 0.2621, 0.1852, 0.6905], ["O", 0.5463, 0.4013, 0.0683], ["O", 0.206, 0.003, 0.4261], ["O", 0.9003, 0.7058, 0.135], ["O", 0.8003, 0.5221, 0.6425], ["Ta", 0.0522, 0.8122, 0.1266], ["O", 0.3339, 0.1476, 0.1263], ["O", 0.2015, 0.8328, 0.5946], ["Zr", 0.2097, 0.1103, 0.2704], ["O", 0.7559, 0.759, 0.346], ["O", 0.6327, 0.2011, 0.7585], ["O", 0.0311, 0.8816, 0.9686], ["O", 0.6999, 0.0101, 0.2394], ["O", 0.5453, 0.3072, 0.3071], ["O", 0.072, 0.1745, 0.5718], ["O", 0.1688, 0.9197, 0.2049]]}, "structure_after_r2scan": {"lattice_angstrom": [[10.664, 0.014, -0.142], [0.014, 11.091, 0.125], [-0.142, 0.125, 10.794]], "sites_fractional": [["Ta", 0.9557, 0.4278, 0.8037], ["O", 0.5922, 0.5484, 0.306], ["O", 0.3883, 0.9833, 0.6319], ["O", 0.0192, 0.3996, 0.9614], ["Ta", 0.6989, 0.3599, 0.6828], ["Zr", 0.9745, 0.53, 0.0805], ["Zr", 0.4316, 0.3578, 0.4431], ["Zr", 0.4975, 0.5908, 0.6865], ["O", 0.4662, 0.626, 0.8973], ["O", 0.36, 0.6565, 0.1372], ["O", 0.8339, 0.1346, 0.0561], ["Zr", 0.4809, 0.8561, 0.5434], ["O", 0.81, 0.4711, 0.3689], ["O", 0.7327, 0.2387, 0.5411], ["O", 0.8396, 0.0705, 0.4194], ["Zr", 0.6412, 0.1399, 0.3988], ["Zr", 0.6961, 0.4008, 0.2389], ["O", 0.5812, 0.9945, 0.8111], ["Ta", 0.8459, 0.6814, 0.7432], ["O", 0.8973, 0.9181, 0.1985], ["O", 0.6663, 0.7015, 0.0184], ["O", 0.2241, 0.6973, 0.8444], ["O", 0.8868, 0.9602, 0.6269], ["O", 0.5661, 0.4415, 0.7833], ["O", 0.3172, 0.6133, 0.6541], ["Ta", 0.1629, 0.8238, 0.4006], ["O", 0.5018, 0.1925, 0.5329], ["O", 0.0008, 0.7826, 0.7419], ["Zr", 0.468, 0.1332, 0.7111], ["Ta", 0.1585, 0.6858, 0.6788], ["Ta", 0.1822, 0.3147, 0.6035], ["O", 0.7764, 0.3872, 0.8582], ["O", 0.1009, 0.0068, 0.7686], ["O", 0.5023, 0.787, 0.7185], ["Ta", 0.9516, 0.9375, 0.8157], ["Ta", 0.4192, 0.2928, 0.0147], ["O", 0.6252, 0.9577, 0.4921], ["Zr", 0.1508, 0.526, 0.3643], ["O", 0.4564, 0.8676, 0.9842], ["O", 0.855, 0.0845, 0.8102], ["Zr", 0.818, 0.8851, 0.4629], ["O", 0.2728, 0.2577, 0.3997], ["O", 0.1174, 0.3605, 0.7505], ["O", 0.4044, 0.0414, 0.2644], ["O", 0.3545, 0.7942, 0.4056], ["O", 0.0422, 0.1359, 0.2367], ["Zr", 0.5136, 0.9815, 0.1377], ["O", 0.5482, 0.1487, 0.0406], ["O", 0.7883, 0.4783, 0.097], ["O", 0.9976, 0.8632, 0.426], ["O", 0.0885, 0.4152, 0.4942], ["O", 0.7754, 0.2356, 0.2725], ["Zr", 0.6988, 0.1041, 0.923], ["O", 0.1189, 0.6629, 0.0451], ["Zr", 0.4516, 0.6693, 0.2993], ["Ta", 0.5865, 0.8188, 0.8851], ["O", 0.1297, 0.6596, 0.4962], ["O", 0.6837, 0.9319, 0.0176], ["O", 0.3415, 0.3895, 0.6016], ["O", 0.7911, 0.8304, 0.825], ["O", 0.5513, 0.8088, 0.2204], ["O", 0.4017, 0.2305, 0.861], ["O", 0.3122, 0.4449, 0.9833], ["O", 0.3414, 0.5139, 0.3613], ["O", 0.8791, 0.5816, 0.8933], ["Zr", 0.6658, 0.5215, 0.9434], ["O", 0.5445, 0.6774, 0.5101], ["Ta", 0.31, 0.6116, 0.9788], ["Ta", 0.8742, 0.0962, 0.2193], ["Zr", 0.7405, 0.8018, 0.1638], ["O", 0.802, 0.7307, 0.5754], ["Zr", 0.8876, 0.1416, 0.6021], ["O", 0.8871, 0.3033, 0.6947], ["O", 0.0177, 0.5718, 0.7099], ["O", 0.1211, 0.6984, 0.2785], ["Zr", 0.7216, 0.5895, 0.4629], ["O", 0.062, 0.4572, 0.2219], ["O", 0.6667, 0.6524, 0.7899], ["Zr", 0.1973, 0.0254, 0.6118], ["O", 0.5892, 0.4476, 0.5509], ["O", 0.2821, 0.1742, 0.6694], ["O", 0.5601, 0.4015, 0.059], ["O", 0.2058, 0.002, 0.4252], ["O", 0.9028, 0.6995, 0.1399], ["O", 0.7935, 0.5163, 0.6525], ["Ta", 0.0501, 0.8042, 0.1283], ["O", 0.3091, 0.224, 0.1244], ["O", 0.1966, 0.8386, 0.599], ["Zr", 0.2347, 0.1273, 0.2788], ["O", 0.7583, 0.7462, 0.3485], ["O", 0.6379, 0.2143, 0.7678], ["O", 0.0124, 0.8945, 0.9795], ["O", 0.6761, 0.0179, 0.247], ["O", 0.5512, 0.2903, 0.3159], ["O", 0.0679, 0.1699, 0.5631], ["O", 0.1628, 0.9042, 0.2198]]}, "run_times": ["r²SCAN and HSE06 on the channel's crystal in our DFT code (8 atoms): 46 s on 16 vCPUs (Intel Xeon).", "melt, quench and vibrations of the glass with PET-MAD, 6 runs (96 atoms): 2,016 to 2,925 s each on 4 vCPUs (AMD EPYC).", "r²SCAN relaxation of the glass in our DFT code, 6 runs (96 atoms): 234 to 653 s each on 16 vCPUs (AMD EPYC, Intel Xeon).", "levels of the glass in our DFT code, once with HSE06 and twice with dielectric-dependent PBE0, 6 runs (96 atoms): 194 to 673 s each on 16 vCPUs (AMD EPYC, Intel Xeon).", "melt and quench of the insulator on the channel with PET-MAD, 10 runs (228 atoms): 960 to 3,645 s each on 16 vCPUs (AMD EPYC).", "r²SCAN relaxation of the stack in our DFT code, 10 runs (228 atoms): 246 to 506 s each on 16 vCPUs (AMD EPYC, Intel Xeon)."]}